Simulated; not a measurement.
{"material": "MgIn", "structure_type": "space group P4/mmm", "space_group": "P4/mmm (123)", "method": "Plane-wave PAW DFT, on a perfect, fully ordered crystal. r²SCAN, PBEsol and RPBE each relaxed it at 0 K within its space group, and searched its primitive cell for a lower electronic or magnetic state. Each keeps its own lattice. The main method is r²SCAN, whose lattice and moments any further method takes, with no such search. Spin–orbit coupling is left out unless it's named. Each film or square line is a flawless single crystal at 295 K, with the bulk's bands, and with walls that are assumed to scatter every electron diffusely. Grain boundaries, liners, surface states and confinement are left out, so the narrowest widths only show that model's limit. It's solved in the relaxation-time approximation, in which each state takes the transport time of the nearest patch of the Fermi surface in the bulk's full Boltzmann solution for scattering by phonons. A mean is over 192 evenly spread orientations, as for long grains in series.", "lab_check": "This model passed its lab check on elemental metals' films. With diffuse faces the main method differed from 16 measured rises in resistivity of thin single-crystal films, of 6 elemental metals and nearly all from one laboratory, by 39% on average (12 too low), where our limit for passing is 50%, and gave about half of the one magnet's. It differed from 12 less certain values by a factor of 1.5 on average. An earlier study of this model missed a stricter limit on more films. Lines are unchecked. No compound has a firm check.", "conventional_cell_by_method": {"r²SCAN": {"a_A": 3.2201, "c_A": 4.3762}, "PBEsol": {"a_A": 3.2166, "c_A": 4.343}, "RPBE": {"a_A": 3.321, "c_A": 4.4415}}, "primitive_cell_in_r²SCAN": {"vectors_A": [[3.2201, 0.0, 0.0], [0.0, 3.2201, 0.0], [0.0, 0.0, 4.3762]], "fractional_sites": [["Mg", 0.0, 0.0, 0.0], ["In", 0.5, 0.5, 0.5]]}, "largest_difference_from_a_fuller_solution_on_the_Cartesian_axes_at_5_to_20_nm_percent": {"r²SCAN": 0.9, "PBEsol": 1.1, "RPBE": 0.9, "r²SCAN with spin–orbit coupling": 0.9}, "widths_nm": [2, 3, 4, 5, 7, 10, 15, 20, 30, 50], "mean_resistivity_uohm_cm": {"r²SCAN": {"bulk": 5.36, "film": [23.9, 18.3, 15.4, 13.5, 11.3, 9.57, 8.15, 7.43, 6.69, 6.12], "line": [46.8, 33.2, 26.3, 22.1, 17.3, 13.7, 10.8, 9.4, 7.97, 6.86]}, "PBEsol": {"bulk": 5.17, "film": [22.6, 17.4, 14.6, 12.9, 10.8, 9.15, 7.81, 7.12, 6.43, 5.89], "line": [44.5, 31.6, 25.0, 21.1, 16.5, 13.1, 10.4, 9.0, 7.65, 6.59]}, "RPBE": {"bulk": 6.16, "film": [24.3, 18.9, 15.9, 14.1, 12.0, 10.2, 8.85, 8.14, 7.44, 6.89], "line": [46.8, 33.4, 26.6, 22.5, 17.8, 14.3, 11.5, 10.1, 8.68, 7.6]}, "r²SCAN with spin–orbit coupling": {"bulk": 5.64, "film": [24.5, 18.9, 15.8, 13.9, 11.7, 9.92, 8.48, 7.74, 6.99, 6.41], "line": [47.9, 34.0, 26.9, 22.7, 17.8, 14.1, 11.2, 9.74, 8.29, 7.16]}}, "least_and_most_of_the_orientations_tried_in_r²SCAN_uohm_cm": {"film": {"5 nm": [9.07, 17.8], "10 nm": [7.13, 11.3], "20 nm": [6.04, 8.2]}, "line": {"5 nm": [14.2, 25.7], "10 nm": [9.55, 15.2], "20 nm": [7.23, 10.3]}}, "by_top_face_in_r²SCAN_uohm_cm": {"(001), with the current along [100]": {"film": {"5 nm": 10.3, "10 nm": 7.72, "20 nm": 6.36}, "line": {"5 nm": 14.3, "10 nm": 9.6, "20 nm": 7.28}}, "(001), with the current at right angles to [100]": {"film": {"5 nm": 10.3, "10 nm": 7.72, "20 nm": 6.36}, "line": {"5 nm": 14.3, "10 nm": 9.61, "20 nm": 7.28}}, "(100), with the current along [010]": {"film": {"5 nm": 9.24, "10 nm": 7.13, "20 nm": 6.04}, "line": {"5 nm": 14.3, "10 nm": 9.6, "20 nm": 7.28}}, "(100), with the current at right angles to [010]": {"film": {"5 nm": 15.1, "10 nm": 10.6, "20 nm": 8.2}, "line": {"5 nm": 24.9, "10 nm": 15.1, "20 nm": 10.3}}, "(110), with the current along [001]": {"film": {"5 nm": 13.5, "10 nm": 9.99, "20 nm": 8.0}, "line": {"5 nm": 24.7, "10 nm": 15.0, "20 nm": 10.2}}, "(110), with the current at right angles to [001]": {"film": {"5 nm": 16.2, "10 nm": 11.0, "20 nm": 8.01}, "line": {"5 nm": 25.4, "10 nm": 14.9, "20 nm": 9.66}}, "(101), with the current along [010]": {"film": {"5 nm": 9.07, "10 nm": 7.14, "20 nm": 6.09}, "line": {"5 nm": 14.2, "10 nm": 9.55, "20 nm": 7.23}}, "(101), with the current at right angles to [010]": {"film": {"5 nm": 13.5, "10 nm": 9.91, "20 nm": 7.88}, "line": {"5 nm": 22.3, "10 nm": 14.0, "20 nm": 9.71}}, "(111), with the current along [1-10]": {"film": {"5 nm": 17.8, "10 nm": 11.3, "20 nm": 7.99}, "line": {"5 nm": 25.6, "10 nm": 15.0, "20 nm": 9.75}}, "(111), with the current at right angles to [1-10]": {"film": {"5 nm": 13.5, "10 nm": 9.86, "20 nm": 7.84}, "line": {"5 nm": 20.9, "10 nm": 13.5, "20 nm": 9.69}}}, "mean_resistivity_of_a_10_nm_line": {"range_across_methods_as_percent_of_their_mean": 8.6, "over_copper's_in_the_same_functional": {"r²SCAN": 1.69, "PBEsol": 1.63, "RPBE": 1.64, "r²SCAN with spin–orbit coupling": 1.74}}, "mean_resistivity_of_a_5_nm_line": {"range_across_methods_as_percent_of_their_mean": 7.3, "over_copper's_in_the_same_functional": {"r²SCAN": 1.53, "PBEsol": 1.47, "RPBE": 1.46, "r²SCAN with spin–orbit coupling": 1.56}}, "run_times": ["r²SCAN relaxation of the crystal, with a search for lower electronic states, in the DFT code (2 atoms): 20 s on 32 vCPUs (AMD EPYC).", "PBEsol relaxation of the crystal, with a search for lower electronic states, in the DFT code (2 atoms): 17 s on 32 vCPUs (AMD EPYC).", "RPBE relaxation of the crystal, with a search for lower electronic states, in the DFT code (2 atoms): 42 s on 32 vCPUs (Intel Xeon).", "r²SCAN phonons and phonon-limited resistivity, in the DFT code (2 atoms): 38 s on one H100.", "PBEsol phonons and phonon-limited resistivity, in the DFT code (2 atoms): 99 s on 32 vCPUs (AMD EPYC).", "RPBE phonons and phonon-limited resistivity, in the DFT code (2 atoms): 79 s on 32 vCPUs (AMD EPYC).", "r²SCAN with spin–orbit coupling phonons and phonon-limited resistivity, in the DFT code (2 atoms): 56 s on one H100."]}